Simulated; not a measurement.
{"formula": "Cr2Ge2O7", "space_group": "C2/m", "property": "lattice thermal conductivity", "of": {"temperature_K": 300}, "method": {"name": "harmonic phonons by finite displacements in r²SCAN+U", "program": "Our DFT code for the forces and phonopy 4.13 for the interpolation, with our own scripts for the force constants and sums", "known_error": "In our tests of r²SCAN, 11 of 136 crystals with a measured structure had an imaginary mode, and in 7 crystals whose lowest mode was at 20i to 73i cm⁻¹, VASP's lay within 9 cm⁻¹ of it."}, "notes": ["Wavevectors q are in the reciprocal axes of the conventional cell. After ≡ comes the shortest equivalent one.", "The remaining notes are on the crystal's structure and ground state.", "In our tests on oxides, the gap in r²SCAN with a U missed measured ones by 0.5 eV on average, and was about as often too wide as too narrow.", "r²SCAN+U can choose the wrong magnetic order, or give one to a crystal that really has none."], "caution": "Some of these results are doubtful; see the notes after them.", "structure": {"cell": {"a": 6.117, "b": 8.573, "c": 4.868, "beta": 100.62}, "sites": [["Cr", "4g", 0, 0.3144, 0], ["Ge", "4i", 0.2485, 0, 0.3932], ["O", "2c", 0, 0, 0.5], ["O", "4i", 0.4208, 0, 0.7359], ["O", "8j", 0.2389, 0.1747, 0.2016]], "relaxed_in": "r²SCAN+U (U = 1 eV on Cr)", "starting_structure": "a calculated one from the Alexandria database"}, "values": {"conductivity_W_per_m_K": null}, "ground_state": {"method": "r²SCAN+U", "program": "our DFT code", "energy_above_hull_meV_per_atom": 111, "magnetic_order": "antiferromagnetic"}, "notes_on_the_results": {"notes": ["No conductivity was calculated, since the Boltzmann equation needs every phonon to be real.", "There are imaginary modes at 6 of the 6 wavevectors that were calculated. The lowest calculated mode is 89i cm⁻¹ at the zone-boundary point q = (1, 0, 0) ≡ (0, 1, 0). It has 81% of its kinetic energy on O and 17% on Ge. O moves furthest. So the crystal would distort at 0 K, unless zero-point motion prevents it. Heat can make such a structure stable, which harmonic phonons can't show."]}, "run_times": {"this_property": ["Our DFT code, r²SCAN+U single point, 90 runs (spin-polarised): from 18 s (22 atoms, 96 k-points) to 2.4 min (44 atoms, 48 k-points) on 16 vCPUs, summing to 64 min.", "Our DFT code, PBEsol+U single point (22 atoms, 36 k-points, spin-polarised): 11 s on 4 vCPUs (Intel Xeon).", "Our DFT code, PBEsol+U single point (22 atoms, 150 k-points, spin-polarised): 7 s on 16 vCPUs (AMD EPYC).", "Our DFT code, PBEsol+U relaxation (22 atoms, 36 k-points, spin-polarised, 7 steps): 9 s on 16 vCPUs (AMD EPYC).", "Our DFT code, PBEsol+U single point with band energies, 2 runs (22 atoms, 150 k-points, spin-polarised): 12 s (bands at 13 k-points) and 13 s (bands at 88 k-points) on 16 vCPUs.", "Our DFT code, PBEsol+U DFPT permittivity and Born charges with their ground state (22 atoms, 75 k-points, further k-points of its own for the field's response, spin-polarised): 78 s on 16 vCPUs (Intel Xeon).", "phonopy, phonon spectrum and thermal properties from given force constants (11 atoms): 5 s on 4 vCPUs (AMD EPYC).", "phonopy, phonon density of states from given force constants (11 atoms): 3 s on 4 vCPUs (AMD EPYC).", "Together these used 18 vCPU-hours."]}}